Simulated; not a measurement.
{"formula": "Ca4BiSbO", "space_group": "I4mm", "property": "lattice thermal conductivity", "of": {"temperature_K": 300}, "method": {"name": "the phonons' Boltzmann equation with three-phonon, four-phonon and isotope scattering, and wave-like tunnelling between branches, on forces from r²SCAN+rVV10", "program": "The DFT code, phono3py 4.13 and FourPhonon 1.3, with our own scripts for the force constants", "known_error": "In our test of r²SCAN near 300 K on 7 crystals with such strongly damped phonons, it was typically a factor of 1.4 from the measured value, and mostly too low."}, "notes": ["Bi and Sb are ordered here on sites with like surroundings, over which a real sample may mix them at random. The conductivity is the ordered model's. Scattering by disorder is left out, so the disordered alloy's may be several times lower, above all where it mixes unlike masses.", "The conductivity is a mean over directions, for the perfect lattice as it is at 0 K, whether or not that survives to this temperature.", "The force constants were fitted to the forces in 148 randomly displaced supercells, with Born charges found by perturbation theory with r²SCAN.", "The strongest bonds set the cubic forces' share, which says little of a loosely held atom.", "The carriers' medians are weighted by the heat that each mode carries, and that of the free path needn't be the product of the other two. These medians follow whichever modes still carry the heat, so more scattering can raise them.", "Branches are counted from the lowest at each wavevector.", "The phonons' mesh has 2,250 wavevectors, and a listed mode's share of the heat is that of all its equivalent wavevectors together. The modes nearest Γ also stand for the longer waves that the mesh misses, so their shares, and those of the lowest frequencies, depend on the mesh. The four-phonon rates are sampled at random, so the lifetime and share of a mode that is scattered mostly that way can be far off.", "Tunnelling between branches is in the conductivity, and is left out of the shares of the heat and of the medians.", "An element's sites are numbered in the order in which the structure lists them.", "Wavevectors q are in the reciprocal axes of the conventional cell.", "The vibrations are calculated without spin–orbit coupling, which can shift them with such heavy atoms.", "The remaining notes are on the crystal's structure and ground state.", "Without spin–orbit coupling, the gap in r²SCAN+rVV10 of a compound of Pb, Bi or Po can be far wider than the real one, as it is in PbTe and Bi₂Te₃.", "With spin–orbit coupling a gap in r²SCAN+rVV10 is usually too narrow, so it needn't be nearer the real one than the gap without."], "caution": "Some of these results are doubtful; see the notes after them.", "structure": {"cell": {"a": 4.687, "c": 16.396}, "sites": [["Ca", "2a", 0, 0, 0], ["Ca", "2a", 0, 0, 0.3306], ["Ca", "4b", 0, 0.5, 0.1594], ["Bi", "2a", 0, 0, 0.8015], ["Sb", "2a", 0, 0, 0.5223], ["O", "2a", 0, 0, 0.1531]], "relaxed_in": "r²SCAN+rVV10", "starting_structure": "a calculated one from the Alexandria database"}, "values": {"conductivity_W_per_m_K": 2.1, "conductivity_by_axis_W_per_m_K": {"a": 2.5, "b": 2.5, "c": 1.5}, "isotopically_pure_conductivity_W_per_m_K": 2.1, "conductivity_in_100_nm_grains_W_per_m_K": 1.4, "conductivity_by_axis_within_one_100_nm_grain_W_per_m_K": {"a": 1.8, "b": 1.8, "c": 0.69}, "frequency_below_which_heat_is_carried_in_100_nm_grains_cm-1": {"50%": 54, "90%": 283}, "percent_of_heat_by_the_lowest_three_branches_in_100_nm_grains": 60, "lattice_thermal_diffusivity_mm2_per_s": 1.4, "isochoric_heat_capacity_MJ_per_m3_K": 1.51, "heat_carriers": {"median_free_path_nm": 48, "median_speed_km_per_s": 2.4, "median_lifetime_ps": 20, "percent_of_heat_capacity_that_carries_half_the_heat": 0.39}, "frequency_below_which_heat_is_carried_cm-1": {"50%": 35, "90%": 229}, "percent_of_heat_by_frequency_cm-1": {"0 to 50": 66, "50 to 100": 12, "100 to 150": 4, "150 to 200": 5, "200 to 250": 5, "250 to 300": 3, "over 300": 5}, "percent_of_heat_by_branch": {"1": 19, "2": 36, "3": 19, "4": 2, "5": 1, "6": 1, "7 to 21": 21}, "modes_that_carry_the_most_heat": [{"branch": 3, "at": "q = (1/15, 0, 0)", "equivalent_wavevectors": 4, "frequency_cm-1": 22, "speed_km_per_s": 4.5, "lifetime_ps": 54, "percent_of_heat": 4.7}, {"branch": 1, "at": "q = (0, 0, 1/5)", "equivalent_wavevectors": 2, "frequency_cm-1": 10, "speed_km_per_s": 2.4, "lifetime_ps": 450, "percent_of_heat": 4.5}, {"branch": 2, "at": "q = (0, 0, 1/5)", "equivalent_wavevectors": 2, "frequency_cm-1": 10, "speed_km_per_s": 2.4, "lifetime_ps": 450, "percent_of_heat": 4.5}, {"branch": 1, "at": "q = (1/15, 0, 0)", "equivalent_wavevectors": 4, "frequency_cm-1": 12, "speed_km_per_s": 2.5, "lifetime_ps": 140, "percent_of_heat": 3.9}, {"branch": 3, "at": "q = (1/15, 0, 1/5)", "equivalent_wavevectors": 8, "frequency_cm-1": 27, "speed_km_per_s": 4.2, "lifetime_ps": 28, "percent_of_heat": 3.4}, {"branch": 2, "at": "q = (1/15, 1/15, 1/5)", "equivalent_wavevectors": 8, "frequency_cm-1": 22, "speed_km_per_s": 2.7, "lifetime_ps": 64, "percent_of_heat": 2.8}, {"branch": 3, "at": "q = (1/15, 1/15, 1/5)", "equivalent_wavevectors": 8, "frequency_cm-1": 35, "speed_km_per_s": 4.2, "lifetime_ps": 23, "percent_of_heat": 2.4}, {"branch": 2, "at": "q = (1/15, 0, 1/5)", "equivalent_wavevectors": 8, "frequency_cm-1": 18, "speed_km_per_s": 2.8, "lifetime_ps": 41, "percent_of_heat": 2.2}], "heat_capacity_weighted_anharmonic_linewidth_percent_of_frequency": 7.2, "that_linewidth_without_four_phonon_scattering_percent": 4.5, "cubic_forces_at_classical_thermal_displacements_percent_of_harmonic": 16, "four_phonon_percent_of_heat_carrying_phonons_scattering": 23, "tunnelling_percent_of_conductivity": 10}, "ground_state": {"method": "r²SCAN+rVV10", "program": "dft", "energy_above_hull_meV_per_atom": 0, "magnetic_order": "none"}, "notes_on_the_results": {"notes": ["The conductivity would be 40% higher without four-phonon scattering, and 1% lower in the relaxation-time approximation.", "Our own correction for the longest sound waves, which phono3py's mesh samples poorly, gives 13% of the conductivity.", "The grains' walls are taken to scatter every phonon. The conductivity in grains includes 0.21 W/(m K) of tunnelling, which was calculated again with the walls' scattering added to the modes' widths. The values by axis within one grain include tunnelling.", "Tunnelling isn't calculated again for the mean values without four-phonon scattering and with one isotope of each element, but is held at 0.21 W/(m K).", "By the fitted force constants, the lowest optical mode at Γ is 71 cm⁻¹, moving the atoms mostly perpendicular to c, with 45% of its kinetic energy on Bi, 42% on Sb and 13% on Ca; and the lowest mode of the waves that double the cell, at the zone-boundary point q = (0, 0, 1), is 36 cm⁻¹, moving the atoms mostly perpendicular to c, with 52% of its kinetic energy on Bi, 26% on Ca (15% on Ca3) and 20% on Sb. Under 40 cm⁻¹ the fit can be off by tens of cm⁻¹, and can hide a weak instability. A mode can be low because its atoms are heavy, so these shares needn't show which atom is held most loosely.", "At 300 K its phonons are strongly damped. Heat then also shifts their frequencies, which is left out, and can change the value by a third or more.", "A separate calculation of its harmonic spectrum, by frozen waves, found no imaginary mode at its own wavevectors."]}, "run_times": {"this_property": ["Drawing of randomly displaced supercells: 1 s on 4 vCPUs (AMD EPYC).", "r²SCAN+rVV10 single point, 76 runs: from 10 s (35 atoms, 6 k-points) to 38 s (35 atoms, 3×3×3 k-mesh) on 16 vCPUs, summing to 18 min.", "r²SCAN+rVV10 single point, 76 runs: from 17 s (21 atoms, 12 k-points) to 33 s (28 atoms, 8 k-points) on 4 vCPUs (AMD EPYC), summing to 31 min.", "r²SCAN DFPT permittivity and Born charges with their ground state (7 atoms, 147 k-points, 1,176-point k-mesh for the density and further k-points of its own for the field's response): 87 s on 16 vCPUs (AMD EPYC).", "phono3py and FourPhonon, phonon Boltzmann transport with three-phonon scattering and randomly sampled four-phonon processes, after a fit of force constants to given forces (7 atoms, 2,250 three-phonon q-points): 3.8 min on 16 vCPUs (Intel Xeon).", "Together these used 8.4 vCPU-hours."]}}